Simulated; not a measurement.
{"formula": "Hf5Ru6Al", "space_group": "Immm", "property": "Mössbauer parameters", "of": {"nucleus": "99Ru"}, "method": {"name": "r²SCAN", "program": "dft", "known_error": "In our tests its isomer shifts missed 11 measured ones by 0.06 mm/s on average, of a range of 1.9."}, "notes": ["The parameters are for atoms at rest. Velocities are for the γ ray of 89.4 keV. The coupling is eQVzz, for the excited level's tabulated quadrupole moment Q of +231 mb (Stone, IAEA, INDC(NDS)-0833, 2021). A site's number counts its element's sites in the structure's order.", "The isomer shift is against Ru metal, from the density at the nucleus by a straight line that is fitted to the measured shifts of 11 sites. Four of those are complex ions, which we calculated in salts of our own choice. We haven't compared this nucleus's calculated couplings with measured ones.", "Spin–orbit coupling is left out, which can move the gradients at and beside Hf. In our tests it moved some heavy elements' by next to nothing, and Bi's in Bi₂Se₃ by over half.", "Where the asymmetry is near 1, the signs and Vzz's axis say little."], "structure": {"cell": {"a": 4.513, "b": 6.397, "c": 13.54}, "sites": [["Hf", "2a", 0, 0, 0], ["Hf", "4i", 0, 0, 0.3402], ["Hf", "4j", 0.5, 0, 0.1681], ["Ru", "4h", 0, 0.2505, 0.5], ["Ru", "8l", 0, 0.2506, 0.1663], ["Al", "2d", 0.5, 0, 0.5]], "relaxed_in": "r²SCAN", "starting_structure": "a calculated one from the Alexandria database"}, "values": {"sites": {"Ru1": {"isomer_shift_mm_per_s": -0.21, "quadrupole_coupling_mm_per_s": 0.22, "Vzz_1e21_V_per_m2": 2.8, "asymmetry": 0.96, "Vzz_axis": "along c"}, "Ru2": {"isomer_shift_mm_per_s": -0.15, "quadrupole_coupling_mm_per_s": -0.17, "Vzz_1e21_V_per_m2": -2.19, "asymmetry": 0.19, "Vzz_axis": "along its bonds to Al and Hf"}}, "mean_isomer_shift_mm_per_s": -0.17}, "ground_state": {"method": "r²SCAN", "program": "dft", "energy_above_hull_meV_per_atom": 0, "magnetic_order": "none"}, "notes_on_the_results": {"notes": ["By Löwdin's projections, Ru1's d orbitals hold 7.47 electrons, and dxy + dx²−y² − (dxz + dyz)/2 − dz² is +0.03, with z along the axis of Vzz; Ru2's d orbitals hold 7.44 electrons, and dxy + dx²−y² − (dxz + dyz)/2 − dz² is −0.02, with z along the axis of Vzz. These counts move charge from anions to cations, so they compare only between sites with like neighbours, and to about 0.03 electron. A positive imbalance makes Vzz more positive, but uneven p orbitals, which aren't counted, often outweigh it."]}, "run_times": {"this_property": ["r²SCAN single point with electric field gradients, 2 runs (12 atoms): 13 s (480 k-points) and 21 s (960 k-points) on 16 vCPUs (AMD EPYC).", "r²SCAN single point (12 atoms, 480 k-points): 17 s on 16 vCPUs (AMD EPYC).", "Together these used 14 vCPU-minutes."]}}